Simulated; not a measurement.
{"formula": "Y2IrO6", "space_group": "P2_1/c", "property": "surface energy and band edges", "of": {"face": "(0 1 1)", "termination": "O, with Y at 0.14 Å, O at 0.28 Å and O at 0.66 Å beneath it as cut"}, "method": {"name": "r²SCAN on a slab, with HSE06 for the band edges that are marked so", "program": "dft", "known_error": "Magnets with a gap are untested, and on ten faces of other crystals ionisation energies were on average 0.8 eV too low in r²SCAN and 0.4 eV off in HSE06, and up to 1.7 and 1.1 too low."}, "notes": ["The slab was started in the crystal's magnetic order, and no other was tried at the face.", "The band edges are the crystal's own, and leave out the face's states in the gap.", "The moments are sizes, for each element's outermost atoms, however deep those lie. Each is within a sphere whose radius is about 0.4 of its atom's shortest bond, so a change in that bond at the face changes the value by that alone.", "The cut breaks 15.8 Y–O (2.26 to 2.98 Å) bonds per nm², for the two new faces together.", "The slab's atoms weren't shaken in DFT, so any distortion that orders the orbitals at the face may have been missed. In our tests with a U on six faces whose ions have a choice of orbitals, shaking lowered two surface energies, by 12 and 23%.", "The slab is bare and stoichiometric. A learned potential (PET-OMat) chose its cut and starting positions, from which r²SCAN relaxed it, with its middle held. A reconstruction may have been missed.", "The values leave out spin–orbit coupling.", "The remaining notes are on the crystal's structure and ground state.", "The magnetic orders were compared without spin–orbit coupling, which is strong on Ir, and can change which is lowest.", "r²SCAN can choose the wrong magnetic order, or give one to a crystal that really has none."], "caution": "The crystal's structure or ground state is in some doubt; see the notes after the results.", "values": {"surface_energy_J_per_m2": 0.83, "ionisation_energy_eV": 5.3, "electron_affinity_eV": 4.63, "ionisation_energy_hse06_eV": 6.17, "electron_affinity_hse06_eV": 4.33, "gap_at_face_eV": 0.49, "empty_surface_states_below_conduction_bottom_eV": 0.17, "tensile_surface_stress_averaged_over_directions_N_per_m": -0.3, "outer_atoms_move_out_from_slab_middle_A": {"O": -0.09}, "moment_within_spheres_of_topmost_atoms_μB": {"Ir": 1.06}, "their_moment_within_spheres_in_the_crystal_μB": {"Ir": 1.13}}, "structure": {"cell": {"a": 5.304, "b": 5.824, "c": 8.869, "beta": 121.13}, "sites": [["Y", "4e", 0.2963, 0.0884, 0.7573], ["Ir", "2a", 0, 0, 0], ["O", "4e", 0.0809, 0.0678, 0.2321], ["O", "4e", 0.2326, 0.7229, 0.0841], ["O", "4e", 0.3506, 0.1664, 0.0524]], "relaxed_in": "r²SCAN", "starting_structure": "a calculated one from the Alexandria database", "slab": {"atoms": 90, "thickness_A": 23.1, "surface_cell": {"a": 5.3, "b": 9.6, "gamma": 94.3}}}, "ground_state": {"method": "r²SCAN", "program": "dft", "energy_above_hull_meV_per_atom": 38, "magnetic_order": "antiferromagnetic"}, "notes_on_the_results": {"notes": ["The remaining notes are on the crystal's structure and ground state.", "Without a U, the gap in r²SCAN of a compound with moments on an open d shell can be several times too narrow."]}, "run_times": {"this_property": ["The learned potential PET-OMat, first guess at the structure, which DFT may not use (18 atoms): 7 s on 4 vCPUs (Intel Xeon).", "The learned potential PET-OMat, screening and relaxations of candidate slabs, 3 runs (at most 96 atoms): from 2.1 min (1 face) to 11 min (16 faces) on 16 vCPUs, summing to 15 min.", "r²SCAN relaxation in a fixed cell (54 atoms, 12 k-points, spin-polarised, cell with vacuum, 6 steps): 75 s on 16 vCPUs (AMD EPYC).", "r²SCAN single point (54 atoms, 15 k-points, spin-polarised, cell with vacuum): 1.7 min on 4 vCPUs (Intel Xeon 6975P-C).", "r²SCAN single point, 2 runs (18 atoms, spin-polarised): 11 s (135 k-points) and 20 s (144 k-points) on 16 vCPUs (AMD EPYC).", "r²SCAN relaxation in a fixed cell, 5 runs (spin-polarised, cell with vacuum): from 76 s (36 atoms, 15 k-points, 6 steps) to 2.9 min (54 atoms, 15 k-points, 5 steps) on 16 vCPUs, summing to 10 min.", "r²SCAN single point, 9 runs (spin-polarised): from 17 s (18 atoms, 144 k-points) to 1.8 min (90 atoms, 18 k-points, cell with vacuum) on 16 vCPUs (AMD EPYC), summing to 7.8 min.", "r²SCAN single point with band energies, 5 runs (spin-polarised): from 7 s (18 atoms, 36 k-points, bands at 1 k-point) to 3.2 min (90 atoms, 18 k-points, bands at 22 k-points, cell with vacuum) on 16 vCPUs (AMD EPYC), summing to 9.0 min.", "HSE06 single point with band energies (18 atoms, 36 k-points, bands at 5 k-points, spin-polarised): 39 s on 16 vCPUs (AMD EPYC).", "HSE06 single point, 3 runs (spin-polarised, cell with vacuum): from 3.3 min (36 atoms, 12 k-points) to 5.0 min (54 atoms, 8 k-points) on 16 vCPUs (AMD EPYC), summing to 12 min.", "Together these used 15 vCPU-hours.", "These runs were for 3 cuts of its faces together."]}}